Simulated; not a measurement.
{"formula": "Ba2Lu2O5", "space_group": "Ima2", "property": "spin–orbit splittings at the band edges", "method": {"name": "r²SCAN with spin–orbit coupling", "program": "dft", "known_error": "In our tests on 11 semiconductors with no atom heavier than tellurium, r²SCAN's split-off energies were typically 5% under the measured ones (in Carrier and Wei, arXiv:cond-mat/0403409), while its gaps are usually too narrow, and its spin splittings have had only one test against measurement (Sakano et al., arXiv:1205.3005)."}, "notes": ["The bands, and so the gap, were made self-consistent with spin–orbit coupling, with no atom moved.", "r²SCAN puts lutetium's filled 4f level too high, so it may form the valence top here or mix into it, where a real crystal's doesn't.", "Coordinates of k are in the reciprocal axes of the conventional cell.", "The remaining notes are on the crystal's structure and ground state.", "The gap in r²SCAN is typically 20 to 30% too narrow, by our tests."], "caution": "The crystal's structure or ground state is in some doubt; see the notes after the results.", "values": {"r²SCAN_gap_without_the_coupling_eV": 2.61, "r²SCAN_gap_with_the_coupling_eV": 2.5, "valence_top_at": "near k = (0.42, 0, 0)", "conduction_bottom_at": "Γ", "valence_spin_splitting_meV": 2, "valence_spin_splitting_coefficient_α_eV_Å": 0.08, "conduction_spin_splitting_meV": 0, "conduction_spin_splitting_coefficient_α_eV_Å": "under 0.05"}, "structure": {"cell": {"a": 16.551, "b": 6.312, "c": 6.132}, "sites": [["Ba", "8c", 0.1071, 0.0222, 0], ["Lu", "4a", 0, 0, 0.4933], ["Lu", "4b", 0.25, 0.5691, 0.0316], ["O", "4b", 0.25, 0.6412, 0.3652], ["O", "8c", 0.0113, 0.7456, 0.2461], ["O", "8c", 0.1373, 0.0642, 0.4721]], "relaxed_in": "r²SCAN", "starting_structure": "a calculated one from the Open Quantum Materials Database"}, "ground_state": {"method": "r²SCAN", "program": "dft", "energy_above_hull_meV_per_atom": 36, "magnetic_order": "none"}, "notes_on_the_results": {"notes": ["Without the coupling, neither edge is a threefold level that lies clear of the other bands, so no split-off energy is given.", "Spins at the valence edge: the band's two branches lie 2.5 meV apart. The edge lies 0.158 Å⁻¹ from Γ, where time reversal makes them meet, and 1.0 meV higher than the band there. Near Γ they part by 2αk, with a linear coefficient α of 0.08 eV Å along [0 1 0] and next to nothing across it. The spins keep mostly to one axis, along [1 0 0]. Their component along it makes up 99% of their squared length, with each direction of k weighted by its splitting squared.", "Spins at the conduction edge: the band's two branches lie within 1 meV of each other. Near Γ they have no splitting that is linear in k, or one with a coefficient under 0.05 eV Å.", "The remaining notes are on the crystal's structure and ground state.", "Another structure of this formula, one built by analogy in space group Pbam, lies 6 meV per atom below the crystal."]}, "run_times": {"this_property": ["r²SCAN+SOC single point with band energies (18 atoms, 32 k-points, with a search for the band edges): 5.7 min on 16 vCPUs (AMD EPYC)."]}}